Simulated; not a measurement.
{"formula": "Y6ScS8", "space_group": "Fm-3m", "property": "Bader charges", "method": {"name": "r²SCAN, with Bader's analysis of the density", "program": "our DFT code", "known_error": "In our tests on over 100 crystals, our DFT code's and VASP's mean charges of an element differed by 0.01 e in the median, and by about 0.3 e at most, in perchlorates, where our DFT code's match a calculation with all the electrons."}, "notes": ["Sites are numbered by element in the order of the structure's list, and are given only where an element's atoms differ by 0.05 e or more.", "A Bader charge is not an oxidation state: in a salt it's usually smaller, and in an alloy it also counts how the atoms share the space.", "Our own script averages the atoms' charges, and gives any maximum of the density on a bond between two like atoms of a non-metal or metalloid to those atoms.", "Electrons between the atoms, as in an electride, count as an atom's unless the density has a maximum there."], "structure": {"cell": {"a": 10.979}, "sites": [["Y", "24d", 0, 0.25, 0.25], ["Sc", "4a", 0, 0, 0], ["S", "8c", 0.25, 0.25, 0.25], ["S", "24e", 0.2419, 0, 0]], "relaxed_in": "r²SCAN", "starting_structure": "a calculated one from the Alexandria database"}, "values": {"mean_charges_e": {"Y": 1.81, "Sc": 1.74, "S": -1.58}, "charges_of_unlike_sites_e": {"S1": -1.71, "S2": -1.53}, "mean_basin_volumes_Å3": {"Y": 15.0, "Sc": 10.8, "S": 28.7}}, "ground_state": {"method": "r²SCAN", "program": "our DFT code", "energy_above_hull_meV_per_atom": 0, "magnetic_order": "none"}, "run_times": {"this_property": ["Our DFT code, r²SCAN single point with Bader charges (15 atoms, 7×7×7 k-mesh): 18 s on 4 vCPUs (AMD EPYC)."]}}